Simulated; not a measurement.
{"formula": "Cu7Si", "space_group": "Fm-3m", "property": "Bader charges", "method": {"name": "r²SCAN, with Bader's analysis of the density", "program": "our DFT code", "known_error": "In our tests on over 100 crystals, our DFT code's and VASP's mean charges of an element differed by 0.01 e in the median, and by about 0.3 e at most, in perchlorates, where our DFT code's match a calculation with all the electrons."}, "notes": ["A Bader charge is not an oxidation state: in a salt it's usually smaller, and in an alloy it also counts how the atoms share the space.", "Our own script averages the atoms' charges, and gives any maximum of the density on a bond between two like atoms of a non-metal or metalloid to those atoms.", "Electrons between the atoms, as in an electride, count as an atom's unless the density has a maximum there."], "structure": {"cell": {"a": 7.167}, "sites": [["Cu", "4a", 0, 0, 0], ["Cu", "24d", 0, 0.25, 0.25], ["Si", "4b", 0.5, 0.5, 0.5]], "relaxed_in": "r²SCAN", "starting_structure": "a calculated one from the Alexandria database"}, "values": {"mean_charges_e": {"Cu": -0.01, "Si": 0.05}, "mean_basin_volumes_Å3": {"Cu": 11.3, "Si": 13.3}}, "ground_state": {"method": "r²SCAN", "program": "our DFT code", "energy_above_hull_meV_per_atom": 12, "magnetic_order": "none"}, "run_times": {"this_property": ["Our DFT code, r²SCAN single point with Bader charges (8 atoms, 1,024 k-points): 9 s on 4 vCPUs (AMD EPYC)."]}}